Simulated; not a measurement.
{"formula": "Ba2LaAuO6", "space_group": "Fm-3m", "property": "Bader charges", "method": {"name": "r²SCAN, with Bader's analysis of the density", "program": "our DFT code", "known_error": "In our tests on over 100 crystals, our DFT code's and VASP's mean charges of an element differed by 0.01 e in the median, and by about 0.3 e at most, in perchlorates, where our DFT code's match a calculation with all the electrons."}, "notes": ["A Bader charge is not an oxidation state: in a salt it's usually smaller, and in an alloy it also counts how the atoms share the space.", "Our own script averages the atoms' charges, and gives any maximum of the density on a bond between two like atoms of a non-metal or metalloid to those atoms.", "The values leave out spin–orbit coupling.", "The remaining notes are on the crystal's structure and ground state.", "In our tests on compounds of Rh, Ir, Pd, Pt or Au with oxygen or a halogen, the gap in r²SCAN was typically 30 to 50% narrower than HSE06's, which may itself be too wide."], "values": {"mean_charges_e": {"Ba": 1.6, "La": 2.07, "Au": 1.72, "O": -1.16}, "mean_basin_volumes_Å3": {"Ba": 24.0, "La": 16.8, "Au": 11.7, "O": 13.8}}, "structure": {"cell": {"a": 8.601}, "sites": [["Ba", "8c", 0.25, 0.25, 0.25], ["La", "4a", 0, 0, 0], ["Au", "4b", 0.5, 0.5, 0.5], ["O", "24e", 0.2683, 0, 0]], "relaxed_in": "r²SCAN", "starting_structure": "a calculated one from the Open Quantum Materials Database"}, "ground_state": {"method": "r²SCAN", "program": "our DFT code", "energy_above_hull_meV_per_atom": 14, "magnetic_order": "none"}, "run_times": {"this_property": ["Our DFT code, r²SCAN single point with Bader charges (10 atoms, 6×6×6 k-mesh): 7 s on 4 vCPUs (AMD EPYC)."]}}